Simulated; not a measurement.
{"formula": "Co4Ir", "space_group": "I4/m", "property": "magnetic ground state among collinear orders", "method": {"name": "r²SCAN", "program": "dft", "known_error": "On metals of V to Ni other than oxides and halides in our tests, it told rightly whether a magnet has a net moment or is an antiferromagnet in 82 of 96, made strong magnets' net moments 14% too large on average, and gave moments to 13 of 22 that have no magnetic order. Its competing phases and elements may have used one too. Put on one zero, their energies agreed within 0.13 meV per atom in nine of ten, but about one magnetic run in fifty ended in another state."}, "notes": ["The moments are spins alone, and a site's is that within a sphere whose radius is about 0.4 of its atom's shortest bond.", "The values with spin–orbit coupling rest on a further run, with no atom moved and the spins started along c. All the others leave it out.", "Moments that are too large can reverse the polarisation's sign, as they do in iron.", "r²SCAN puts the magnetic metals Cr, Fe and Co too low in energy beside many of their compounds, so one that has been made can seem unstable, most of all where that element is among its competing phases.", "In our tests r²SCAN made most magnetic metals' net moments too large, a few by over half. A weak moment can be several times too large, and even a large one may not be real.", "The magnetic orders were compared without spin–orbit coupling, which is strong on Ir, and can change which is lowest."], "caution": "Some of these results are doubtful; see the notes after them.", "structure": {"cell": {"a": 5.714, "c": 3.61}, "sites": [["Co", "8h", 0.1956, 0.4016, 0], ["Ir", "2a", 0, 0, 0]], "relaxed_in": "r²SCAN", "starting_structure": "a calculated one from the Alexandria database"}, "values": {"magnetic_order": "ferromagnetic", "kind_of_order_is_decided_in_this_method": true, "net_moment_μB_per_formula_unit": 8.63, "magnetisation_T": 1.71, "site_moments_μB": {"Co": 2.04, "Ir": 0.88}, "spin_polarisation_at_fermi_level_percent": -60, "with_spin_orbit": {"sizes_of_spin_moments_μB": {"Co": 2.04, "Ir": 0.87}, "net_spin_moment_μB_per_formula_unit": 8.62}, "without_it_on_the_same_k_points": {"sizes_of_spin_moments_μB": {"Co": 2.05, "Ir": 0.9}, "net_spin_moment_μB_per_formula_unit": 8.69}, "list_of_orders": [{"order": "parallel spins", "energy_meV_per_magnetic_atom": 0}, {"order": "spins opposed in none of the Co–Co pairs at 2.50 Å, half at 2.53 Å, none of the Co–Ir pairs at 2.55 Å and 1/4 of the Co–Co pairs at 2.58 Å (0.3 μB on Ir)", "energy_meV_per_magnetic_atom": 184}, {"order": "spins opposed in none of the Co–Co pairs at 2.50 Å, none at 2.53 Å and all at 2.58 Å (no moment on Ir)", "energy_meV_per_magnetic_atom": 209}, {"order": "spins opposed in all of the Co–Co pairs at 2.50 Å, half at 2.53 Å and 1/4 at 2.58 Å (no moment on Ir)", "energy_meV_per_magnetic_atom": 234}]}, "ground_state": {"method": "r²SCAN", "program": "dft", "energy_above_hull_meV_per_atom": 23}, "notes_on_the_results": {"notes": ["By their coarse meshes of k-points, the list's energies can be several meV off.", "The polarisation is averaged over about 0.1 eV, and is negative since it favours the minority spin.", "This is the lowest state found from 11 collinear starts. The list's distances and energies, per Co, are from rougher runs with fewer k-points, on the structure relaxed from parallel spins. With the two compared states relaxed and with the full k-points, the best other state of short period lies 186 meV per Co higher. An order that turns over less often, as with two layers up and two down, lies closer to parallel spins, at +163 meV per Co with the full k-points, but isn't counted as the best other state. The list leaves out further states, from +241 up."]}}